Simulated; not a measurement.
{"formula": "Bi2MnPdO6", "space_group": "R3", "property": "altermagnetism and spin splitting", "method": {"name": "r²SCAN+U (U = 1.7 eV on Mn)", "program": "dft", "known_error": "Its classing of a given order agreed with a second analysis for all 137 antiferromagnets in our tests, so it is as sure as the calculated order and structure."}, "notes": ["The values leave out spin–orbit coupling.", "The remaining notes are on the crystal's structure and ground state.", "In our tests on oxides, the gap in r²SCAN with a U missed measured ones by 0.5 eV on average, and was about as often too wide as too narrow.", "r²SCAN+U can choose the wrong magnetic order, or give one to a crystal that really has none."], "structure": {"cell": {"a": 5.662, "c": 13.944}, "sites": [["Bi", "3a", 0, 0, 0], ["Bi", "3a", 0, 0, 0.496], ["Mn", "3a", 0, 0, 0.2206], ["Pd", "3a", 0, 0, 0.7131], ["O", "9b", 0.0994, 0.3532, 0.7863], ["O", "9b", 0.1031, 0.7436, 0.2876]], "relaxed_in": "r²SCAN+U (U = 1.7 eV on Mn)", "starting_structure": "a calculated one from the Alexandria database"}, "values": {"is_altermagnet": false, "largest_spin_moment_within_a_sphere_μB": 3.87}, "ground_state": {"method": "r²SCAN+U", "program": "dft", "energy_above_hull_meV_per_atom": 108, "magnetic_order": "antiferromagnetic"}, "notes_on_the_results": {"notes": ["In the calculated order, spins are opposed in 2/3 of the Mn–Mn pairs at 5.66 Å and in 1/3 at 5.68 Å. The real crystal's pattern can be another.", "It isn't an altermagnet, since a translation takes one spin's atoms to the other's, which makes the two spins' bands the same at every k-point. None of the orders that were searched is one."]}}